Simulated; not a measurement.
{"formula": "Mg2NiIr5B2", "space_group": "P4/mbm", "property": "surface energy and work function", "of": {"face": "(1 1 0)", "termination": "half a plane of Ni, with MgIr2 at 0.95 Å beneath it as cut"}, "method": {"name": "r²SCAN on a slab", "program": "dft", "known_error": "In our r²SCAN tests on four faces of Fe and Ni, work functions were 0.25 to 1.0 eV too low, and Fe's mean surface energy matched measurement; other magnets' are untested."}, "notes": ["The slab was started in the crystal's magnetic order, and no other was tried at the face.", "The surface stress is rough: in our test on one face of a metal, it went from 0.8 to 1.9 N/m with the mesh and the thickness.", "The moments are sizes, for each element's outermost atoms, however deep those lie. Each is within a sphere whose radius is about 0.4 of its atom's shortest bond, so a change in that bond at the face changes the value by that alone.", "The cut leaves half of one plane on each side, and a face that ends in a whole plane can have very different values.", "The cut breaks 20.9 Mg–Ir (2.79 Å), 20.9 Ni–Ir (2.55 Å), 10.4 Ir–Ir (2.96 Å) and 5.2 Mg–B (2.59 Å) bonds per nm², for the two new faces together.", "The slab is bare and stoichiometric. A learned potential (PET-OMat) chose its cut and starting positions, from which r²SCAN relaxed it. A reconstruction may have been missed, and no other thickness was tried.", "The values leave out spin–orbit coupling.", "The remaining notes are on the crystal's structure and ground state.", "r²SCAN can give a metal moments that are too large, or that the real one lacks, and can choose the wrong order."], "caution": "Some of these results are doubtful; see the notes after them.", "structure": {"cell": {"a": 9.326, "c": 2.904}, "sites": [["Mg", "4g", 0.1765, 0.6765, 0], ["Ni", "2a", 0, 0, 0], ["Ir", "2c", 0, 0.5, 0.5], ["Ir", "8j", 0.071, 0.2128, 0.5], ["B", "4g", 0.3729, 0.8729, 0]], "relaxed_in": "r²SCAN", "starting_structure": "a calculated one from the Materials Project", "slab": {"atoms": 40, "thickness_A": 13.2, "surface_cell": {"a": 2.9, "b": 13.19, "gamma": 90.0}}}, "values": {"surface_energy_J_per_m2": 2.16, "work_function_eV": 4.51, "tensile_surface_stress_averaged_over_directions_N_per_m": 2.2, "outer_atoms_move_out_from_slab_middle_A": {"Ni": -0.07}, "moment_within_spheres_of_topmost_atoms_μB": {"Ni": 1.14}, "their_moment_within_spheres_in_the_crystal_μB": {"Ni": 0.83}}, "ground_state": {"method": "r²SCAN", "program": "dft", "energy_above_hull_meV_per_atom": 0, "magnetic_order": "antiferromagnetic", "kind_of_order_is_decided_in_this_method": false}, "notes_on_the_results": {"notes": ["The final run, on a finer mesh than the relaxation's, leaves forces of up to 0.10 eV/Å, so the moves are rough.", "Another cut of this face gives 2.2 J/m², as the mean of its two sides.", "The remaining notes are on the crystal's structure and ground state.", "The magnetic order is undecided, since the lowest states are too close to rank with confidence."]}, "run_times": {"this_property": ["The learned potential PET-OMat, first guess at the structure, which DFT may not use (40 atoms): 9 s on 4 vCPUs (AMD EPYC).", "The learned potential PET-OMat, screening and relaxations of candidate slabs, 3 runs (at most 96 atoms): from 44 s (1 face) to 1.8 min (3 faces) on 16 vCPUs (Intel Xeon), summing to 3.4 min.", "r²SCAN relaxation in a fixed cell, 5 runs (spin-polarised, cell with vacuum): from 3.1 min (40 atoms, 39 k-points, 5 steps) to 16 min (80 atoms, 26 k-points, 7 steps) on 16 vCPUs (Intel Xeon), summing to 49 min.", "r²SCAN single point, 8 runs (spin-polarised): from 2.7 min (40 atoms, 399 k-points) to 13 min (80 atoms, 38 k-points, cell with vacuum) on 16 vCPUs (Intel Xeon), summing to 49 min.", "Together these used 27 vCPU-hours.", "These runs were for 5 cuts of its faces together."]}}